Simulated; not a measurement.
{"formula": "CuMnInTe3", "space_group": "Cm", "property": "relaxed structure and formation energy", "method": {"name": "r²SCAN+rVV10", "program": "dft", "known_error": "On compounds with a large volume per atom in our tests, it missed measured formation enthalpies by 0.06 eV per atom and volumes by 1.7% on average. Its competing phases and elements may have used any of our builds. Put on one zero, their energies agreed within 0.13 meV per atom in nine of ten, but about one magnetic run in fifty ended in another state."}, "notes": ["A learned potential took the relaxation's first steps, and DFT finished it. No distortion of lower symmetry was looked for, except any that an order of spins or orbitals brings, so the crystal may be unstable against one.", "The values with spin–orbit coupling rest on a further run, with no atom moved and the spins started along c. All the others leave it out.", "The hull is built from a list of measured and predicted phases of these elements, in the same method. Most of those were relaxed by a learned potential and then loosely by DFT, which in a few left the potential's cell as it was.", "In our tests the cohesive energies of 22 transition metals missed by 0.4 eV per atom on average, and a compound carries its elements' errors in proportion.", "A label such as Te1 counts that element's sites, in the structure's order.", "Our list of phases has no other structure of this formula, so none was compared.", "The relaxed crystal is itself among the listed phases, one from the Materials Project.", "Its gap is called direct or indirect in the zone of the magnetic cell, which is twice as large as the crystal's primitive cell and folds its bands.", "Without a U, the gap in r²SCAN+rVV10 of a compound with moments on an open d shell can be several times too narrow.", "r²SCAN+rVV10 can choose the wrong magnetic order, or give one to a crystal that really has none."], "structure": {"cell": {"a": 14.604, "b": 4.397, "c": 6.221, "beta": 115.18}, "sites": [["Cu", "2a", 0, 0, 0], ["Mn", "2a", 0.3388, 0, 0.3271], ["In", "2a", 0.6647, 0, 0.6404], ["Te", "2a", 0.161, 0, 0.924], ["Te", "2a", 0.4959, 0, 0.2074], ["Te", "2a", 0.8464, 0, 0.5891]], "relaxed_in": "r²SCAN+rVV10", "before_relaxation": {"source": "a calculated one from the Materials Project", "space_group": "Cm", "cell": {"a": 14.742, "b": 4.477, "c": 6.272, "beta": 115.18}, "sites": [["Cu", "2a", 0, 0, 0], ["Mn", "2a", 0.3381, 0, 0.3306], ["In", "2a", 0.6658, 0, 0.6472], ["Te", "2a", 0.1624, 0, 0.9322], ["Te", "2a", 0.4944, 0, 0.2117], ["Te", "2a", 0.8466, 0, 0.5876]]}}, "values": {"formation_energy_eV_per_atom": -0.387, "energy_above_hull_meV_per_atom": 24, "cohesive_energy_eV_per_atom": 3.35, "band_gap_eV": 1.0, "gap_is_direct": false, "least_direct_gap_eV": 1.03, "density_g_per_cm3": 5.66, "volume_Å3_per_atom": 30.12, "magnetic_order": "antiferromagnetic", "kind_of_order_is_decided_in_this_method": true, "net_moment_μB_per_formula_unit": 0.0, "formation_energy_with_spin_orbit_eV_per_atom": -0.379, "band_gap_with_spin_orbit_eV": 0.91, "dimensions_of_bonding": 3, "is_polar": true, "nearest_neighbours_Å": {"Cu–Te": 2.56, "Mn–Te": 2.7, "In–Te": 2.77}, "neighbours": {"Cu": "4 Te (2 at 2.56 and 2 at 2.59 Å) [CuTe₄ tetrahedron, angles 107 to 118°]", "Mn": "4 Te (1 at 2.70, 2 at 2.71 and 1 at 2.74 Å) [MnTe₄ tetrahedron]", "In": "4 Te (1 at 2.77, 1 at 2.80 and 2 at 2.83 Å) [InTe₄ tetrahedron, angles 102 to 113°]", "Te1": "1 Cu at 2.59 Å, 1 Mn at 2.74 Å and 2 In at 2.83 Å", "Te2": "2 Cu at 2.56 Å, 1 Mn at 2.70 Å and 1 In at 2.77 Å", "Te3": "1 Cu at 2.59 Å, 2 Mn at 2.71 Å and 1 In at 2.80 Å"}, "lowest_mixture_of_other_formulas": [{"formula": "CuInTe2", "space_group": "I-42d", "share_of_atoms": 0.667, "formation_energy_eV_per_atom": -0.333, "structure_is_from": "the Materials Project"}, {"formula": "MnTe", "space_group": "P4/nmm", "share_of_atoms": 0.333, "formation_energy_eV_per_atom": -0.568, "structure_is_from": "our own calculations"}], "energy_above_that_mixture_meV_per_atom": 24}, "notes_on_the_results": {"notes": ["Through its 4 Te, Cu shares corners with 2 Cu (Cu–Te–Cu 118°), 5 Mn and 5 In. Through its 4 Te, Mn shares corners with 5 Cu, 2 Mn (Mn–Te–Mn 108°) and 5 In. Through its 4 Te, In shares corners with 5 Cu, 5 Mn and 2 In (In–Te–In 102°).", "The formation energy is relative to fcc Cu, antiferromagnetic δ-Mn (lower in r²SCAN+rVV10 than its usual form), fcc In and trigonal Te.", "The MnTe in the mixture lies 12 meV per atom below its usual form, which is in space group P6_3/mmc (COD 1537607)."]}, "run_times": {"relaxation_and_ground_state": ["r²SCAN+rVV10 single point, 6 runs (6 atoms, spin-polarised): from 19 s (120 k-points, light settings) to 51 s (192 k-points) on 4 vCPUs, summing to 2.7 min.", "r²SCAN+rVV10 single point, 6 runs (12 atoms, spin-polarised): from 12 s (64 k-points, light settings) to 33 s (120 k-points) on 16 vCPUs (AMD EPYC), summing to 2.0 min.", "r²SCAN+rVV10 relaxation, 2 runs (spin-polarised, 5 steps): 17 s (6 atoms, 120 k-points) and 19 s (12 atoms, 36 k-points) on 16 vCPUs (AMD EPYC).", "r²SCAN+rVV10 single point with band energies, 6 runs (12 atoms, spin-polarised): from 14 s (24 k-points, bands at 12 k-points) to 70 s (120 k-points, bands at 110 k-points) on 16 vCPUs (AMD EPYC), summing to 3.9 min.", "r²SCAN+rVV10+SOC single point with band energies (12 atoms, 24 k-points, bands at 12 k-points): 2.0 min on 16 vCPUs (AMD EPYC).", "Together these used 2.5 vCPU-hours."]}}